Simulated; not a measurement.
{"material": "amorphous SiO₂/largely crystalline HfO₂ with an oxide layer of 75% Th and 25% Ge", "family": "dipole layers between amorphous silica and largely crystalline hafnia", "design": {"dopant": "Ge", "codopant": "Th", "share": 75}, "added_cations_1e14_per_cm2": {"Ge": 1.81, "Th": 5.44}, "method": "Learned potentials made this structure. NEP89 quenched the two films, and PET-MAD relaxed them, and then, with every mass set to 25 u, melted the middle of the stack at 5000 K, held it at 3200 K for 4.5 ps, cooled it to 1400 K in 9 ps and then to 100 K, and relaxed it. r²SCAN at 500 eV (PAW, Γ point, dipole correction) then relaxed it for up to 12 steps, towards 0.12 eV/Å. Atoms tagged 0 stayed where the potentials put them, and those tagged 2 moved as one body. The undoped stacks' and crystalline oxides' values were calculated beforehand in the DFT code, with the same PAW files. A threshold shift is the vacuum step of a blank, which is the same stack with a layer of HfO₂, less this stack's.", "check_against_measurements": "This method missed its check: for six elements, differences between mean shifts were 0.32 V off, where 0.25 was allowed and predicting no change gives 0.44. That supports a large change's direction, and not its size. The other quantities are unchecked. No measured shift was compared for Ge. No measured shift was compared for Th.", "limits": "There is no silicon channel, gate metal or fixed charge, and the layer was put at the interface by hand. The potentials have no explicit long-range electrostatics. PET-MAD's energies favour large dipoles more than r²SCAN's do, so it probably exaggerates differences between layers. The slab's free faces can set its gap. The melt's height is fixed by an assumed volume for each oxide, which the added thickness mostly repeats.", "note": "This is one small glass. Its step scatters from glass to glass by 0.6 to 1.2 V, depending on the layer, so only the mean of many is a prediction. A state's shares are as the DFT code divides it among the atoms, and another division would give other shares.", "zero_of_the_shifts": "The blank only adds HfO₂ to HfO₂, which should shift nothing, yet its vacuum step lies 0.26 ± 0.05 V from that of the stack with no layer, for an unknown cause. So the zero of these shifts is unsure by about that much, and those from the blank were mostly more negative than the measured ones.", "threshold_shift_of_all_cells_V": {"mean": -0.305, "standard_error": 0.062, "cells": 126, "mean_from_the_stack_with_no_layer": -0.036}, "r2SCAN": {"vacuum_step_hafnia_less_silica_eV": -0.9, "slab_gap_eV": 4.104, "highest_filled_state_shares": {"Si": 0.0, "O": 0.95, "Hf": 0.04, "Th": 0.0, "Ge": 0.0}, "lowest_empty_state_shares": {"Si": 0.04, "O": 0.52, "Hf": 0.12, "Th": 0.07, "Ge": 0.26}, "threshold_shift_V": -0.966, "largest_force_left_eV_per_angstrom": 0.064, "dopants": {"Ge": {"effective_coordination_number": 3.91, "oxygen_bond_angstrom": 1.764, "share_of_its_oxygens_on_Si": 0.25, "share_of_its_oxygens_on_Hf": 0.62}, "Th": {"effective_coordination_number": 6.19, "oxygen_bond_angstrom": 2.336, "share_of_its_oxygens_on_Si": 0.34, "share_of_its_oxygens_on_Hf": 0.72}}, "Si_O_Si_bridges": 44, "oxygens_on_one_Si": 9, "O_O_bonds": 0}, "structure_from_the_learned_potentials": {"cell_angstrom": [10.5, 10.5, 29.0], "elements": "Si O O O O Si O Si O O O O O O O O Si O O O O Si Si O Si Si Si Si O O O O O O O O O Si O O O Si Si O O O Si O Si Si Si Si O O Si O O O O O O O Si Si O O Si Si O Si O O O O O O O Hf O O O O O O Hf Hf Hf Hf Hf Hf Hf O O Hf Hf Hf Hf Hf Hf Hf Hf Hf Hf O O O O O Hf O O O Hf O O Hf O O O O O O O O O O O O O Hf O O Hf O O O O O Hf O O O O O Th O Th O O Ge O O O O O O Th O Th O O Th O O O Th O Ge", "tags": "000001100110010111111111100010001000000110111110011101001001010011111110221112121112121112222121111112212212211121221112221222122211222211122112111111111111111111111111", "positions_angstrom": [[9.438, 1.567, 7.219], [3.667, 6.087, 7.378], [10.252, 8.343, 5.598], [7.912, 2.169, 7.372], [0.241, 3.894, 8.5], [0.522, 7.081, 11.268], [1.189, 4.596, 14.958], [0.986, 3.529, 7.127], [6.335, 0.138, 7.133], [7.52, 5.461, 11.975], [5.684, 9.488, 10.034], [3.45, 8.221, 8.902], [4.907, 9.695, 5.242], [1.839, 2.203, 10.25], [9.073, 8.654, 8.098], [9.694, 4.677, 13.361], [10.402, 3.735, 14.501], [6.783, 0.886, 11.385], [0.959, 5.741, 10.444], [9.326, 9.011, 15.692], [6.223, 8.193, 15.662], [7.799, 7.11, 11.917], [7.078, 1.696, 12.739], [1.379, 7.498, 12.553], [10.267, 5.008, 9.565], [6.342, 1.71, 7.488], [2.511, 9.424, 8.312], [1.383, 8.343, 5.802], [0.518, 10.204, 13.865], [2.467, 2.821, 7.249], [5.47, 8.047, 7.182], [5.261, 2.635, 6.672], [8.137, 2.863, 12.434], [9.355, 0.16, 6.438], [1.267, 4.969, 6.452], [10.402, 2.577, 6.363], [9.43, 6.233, 8.838], [3.481, 10.419, 5.653], [10.253, 1.352, 8.613], [1.72, 10.29, 9.425], [5.278, 6.875, 9.595], [2.72, 5.62, 6.132], [4.493, 3.42, 13.357], [9.405, 4.196, 10.666], [5.911, 1.627, 9.057], [3.838, 8.449, 11.584], [2.98, 1.903, 11.369], [7.583, 8.795, 5.853], [6.082, 9.27, 6.318], [5.652, 0.59, 10.286], [5.171, 8.082, 10.759], [9.239, 7.754, 9.384], [2.229, 6.995, 5.368], [10.489, 0.811, 11.345], [9.071, 9.065, 6.509], [2.196, 9.582, 5.083], [2.238, 1.019, 12.555], [1.453, 8.596, 7.408], [3.56, 4.339, 5.465], [9.576, 6.86, 12.018], [3.37, 10.364, 7.294], [0.126, 8.193, 10.151], [4.518, 7.212, 8.191], [3.714, 2.834, 6.152], [5.712, 0.521, 20.006], [7.874, 7.65, 13.522], [0.605, 0.988, 12.885], [8.67, 4.33, 12.104], [3.515, 3.255, 12.065], [0.744, 1.025, 9.87], [4.177, 0.985, 10.844], [3.457, 1.497, 5.222], [0.385, 9.65, 21.89], [3.889, 1.876, 22.099], [9.406, 0.894, 16.168], [2.19, 3.236, 20.244], [7.354, 5.297, 14.806], [7.388, 0.404, 23.479], [7.194, 3.232, 18.21], [7.384, 9.65, 21.892], [2.207, 5.792, 20.126], [3.849, 3.267, 18.176], [9.051, 5.796, 19.907], [5.636, 6.811, 23.91], [7.363, 4.554, 19.747], [3.887, 0.402, 23.478], [0.51, 10.118, 16.2], [7.388, 9.81, 19.736], [2.071, 7.256, 18.692], [2.136, 8.241, 22.375], [9.137, 2.994, 22.395], [9.135, 4.368, 23.864], [2.138, 1.554, 23.914], [9.252, 7.192, 18.443], [5.637, 8.241, 22.375], [0.368, 9.906, 19.798], [2.212, 1.913, 18.596], [5.581, 1.903, 18.492], [5.986, 6.704, 14.295], [3.868, 4.596, 19.736], [3.93, 9.85, 19.807], [7.386, 5.661, 23.489], [3.886, 5.661, 23.489], [9.143, 3.313, 20.189], [9.136, 6.81, 23.91], [5.635, 9.615, 23.842], [2.277, 1.051, 16.217], [2.134, 4.368, 23.864], [5.638, 2.993, 22.396], [5.584, 3.246, 20.23], [1.447, 8.41, 15.408], [2.1, 0.531, 20.1], [0.386, 5.66, 23.488], [0.633, 3.307, 18.26], [3.884, 4.401, 21.91], [0.387, 0.404, 23.478], [7.596, 8.468, 18.141], [5.627, 5.702, 19.57], [4.291, 10.488, 14.463], [0.385, 4.402, 21.908], [5.636, 4.369, 23.863], [7.387, 4.403, 21.909], [2.081, 8.513, 20.269], [0.387, 1.879, 22.099], [9.139, 9.613, 23.843], [2.135, 6.81, 23.908], [5.431, 1.472, 16.395], [3.887, 7.124, 22.093], [0.385, 7.124, 22.091], [9.137, 8.24, 22.375], [7.708, 5.683, 17.787], [9.132, 0.483, 19.82], [2.138, 2.993, 22.395], [9.137, 1.553, 23.917], [7.386, 7.124, 22.092], [7.388, 1.879, 22.1], [0.621, 0.624, 18.08], [3.871, 0.741, 18.353], [0.411, 4.627, 19.805], [5.639, 1.553, 23.917], [2.138, 9.616, 23.843], [0.421, 8.622, 18.106], [9.218, 8.455, 20.178], [3.882, 9.649, 21.89], [3.264, 5.253, 15.615], [7.226, 0.571, 18.005], [10.096, 7.45, 14.332], [3.395, 5.926, 17.873], [4.733, 4.966, 13.666], [8.34, 5.156, 16.181], [0.198, 2.313, 13.751], [7.567, 0.699, 13.878], [5.301, 5.805, 16.134], [0.478, 6.055, 18.322], [3.897, 7.195, 14.464], [5.732, 2.45, 13.212], [7.346, 10.197, 15.793], [9.338, 3.675, 15.828], [5.58, 7.235, 17.846], [7.997, 7.832, 10.424], [6.105, 7.498, 12.0], [2.925, 8.996, 13.504], [9.484, 6.489, 16.268], [5.649, 8.514, 20.138], [3.686, 8.528, 18.234], [9.188, 2.057, 18.068], [3.704, 2.933, 14.749], [3.9, 1.28, 15.552]]}, "structure_after_r2SCAN": {"cell_angstrom": [10.5, 10.5, 29.0], "elements": "Si O O O O Si O Si O O O O O O O O Si O O O O Si Si O Si Si Si Si O O O O O O O O O Si O O O Si Si O O O Si O Si Si Si Si O O Si O O O O O O O Si Si O O Si Si O Si O O O O O O O Hf O O O O O O Hf Hf Hf Hf Hf Hf Hf O O Hf Hf Hf Hf Hf Hf Hf Hf Hf Hf O O O O O Hf O O O Hf O O Hf O O O O O O O O O O O O O Hf O O Hf O O O O O Hf O O O O O Th O Th O O Ge O O O O O O Th O Th O O Th O O O Th O Ge", "tags": "000001100110010111111111100010001000000110111110011101001001010011111110221112121112121112222121111112212212211121221112221222122211222211122112111111111111111111111111", "positions_angstrom": [[9.438, 1.567, 7.219], [3.667, 6.087, 7.378], [10.252, 8.343, 5.598], [7.912, 2.169, 7.372], [0.241, 3.894, 8.5], [0.612, 7.054, 11.178], [1.242, 4.65, 14.855], [0.986, 3.529, 7.127], [6.335, 0.138, 7.133], [7.576, 5.435, 11.927], [5.773, 9.434, 9.963], [3.45, 8.221, 8.902], [4.907, 9.695, 5.242], [1.913, 2.186, 10.16], [9.073, 8.654, 8.098], [9.775, 4.632, 13.291], [10.506, 3.7, 14.428], [6.926, 0.833, 11.239], [1.038, 5.727, 10.34], [9.485, 8.805, 15.53], [6.31, 8.054, 15.549], [7.896, 7.084, 11.874], [7.21, 1.593, 12.622], [1.47, 7.43, 12.464], [10.29, 5.015, 9.542], [6.342, 1.71, 7.488], [2.511, 9.424, 8.312], [1.383, 8.343, 5.802], [0.736, 10.202, 13.825], [2.467, 2.821, 7.249], [5.47, 8.047, 7.182], [5.261, 2.635, 6.672], [8.218, 2.819, 12.392], [9.355, 0.16, 6.438], [1.267, 4.969, 6.452], [10.402, 2.577, 6.363], [9.43, 6.233, 8.838], [3.481, 10.419, 5.653], [10.253, 1.352, 8.613], [1.724, 10.276, 9.419], [5.315, 6.843, 9.56], [2.72, 5.62, 6.132], [4.64, 3.324, 13.17], [9.457, 4.178, 10.634], [5.905, 1.632, 9.037], [3.922, 8.39, 11.514], [3.081, 1.863, 11.246], [7.583, 8.795, 5.853], [6.082, 9.27, 6.318], [5.725, 0.534, 10.221], [5.267, 8.047, 10.719], [9.285, 7.758, 9.37], [2.229, 6.995, 5.368], [10.574, 0.818, 11.338], [9.071, 9.065, 6.509], [2.196, 9.582, 5.083], [2.369, 1.037, 12.476], [1.453, 8.596, 7.408], [3.56, 4.339, 5.465], [9.666, 6.776, 11.911], [3.37, 10.364, 7.294], [0.191, 8.19, 10.098], [4.518, 7.212, 8.191], [3.714, 2.834, 6.152], [5.896, 0.366, 19.8], [8.014, 7.566, 13.473], [0.763, 0.98, 12.843], [8.718, 4.293, 12.06], [3.69, 3.224, 11.857], [0.776, 1.033, 9.847], [4.242, 0.872, 10.775], [3.457, 1.497, 5.222], [0.564, 9.463, 21.659], [4.069, 1.689, 21.867], [9.511, 0.72, 15.983], [2.38, 3.058, 20.008], [7.497, 5.142, 14.65], [7.567, 0.217, 23.248], [7.388, 3.12, 17.959], [7.563, 9.462, 21.661], [2.372, 5.627, 19.924], [4.006, 3.143, 17.897], [9.215, 5.618, 19.706], [5.815, 6.623, 23.679], [7.51, 4.402, 19.543], [4.067, 0.215, 23.247], [0.605, 9.952, 16.004], [7.56, 9.665, 19.521], [2.227, 7.105, 18.499], [2.316, 8.054, 22.144], [9.316, 2.807, 22.163], [9.314, 4.181, 23.633], [2.317, 1.367, 23.683], [9.403, 7.029, 18.262], [5.816, 8.053, 22.143], [0.542, 9.739, 19.58], [2.388, 1.737, 18.319], [5.772, 1.763, 18.261], [6.102, 6.561, 14.171], [4.021, 4.425, 19.513], [4.107, 9.712, 19.589], [7.565, 5.473, 23.258], [4.065, 5.474, 23.258], [9.316, 3.132, 19.954], [9.315, 6.622, 23.679], [5.814, 9.428, 23.61], [2.468, 1.008, 16.1], [2.314, 4.181, 23.632], [5.817, 2.805, 22.164], [5.754, 3.064, 19.991], [1.579, 8.224, 15.248], [2.283, 0.358, 19.842], [0.565, 5.473, 23.257], [0.804, 3.144, 18.035], [4.064, 4.213, 21.678], [0.566, 0.217, 23.247], [7.763, 8.332, 17.935], [5.77, 5.538, 19.418], [4.436, 10.37, 14.34], [0.565, 4.215, 21.677], [5.815, 4.182, 23.632], [7.566, 4.215, 21.677], [2.24, 8.344, 20.061], [0.566, 1.692, 21.868], [9.318, 9.426, 23.612], [2.314, 6.623, 23.677], [5.616, 1.432, 16.169], [4.066, 6.937, 21.862], [0.565, 6.936, 21.86], [9.316, 8.052, 22.144], [7.768, 5.579, 17.664], [9.303, 0.307, 19.611], [2.318, 2.806, 22.164], [9.317, 1.365, 23.685], [7.565, 6.936, 21.861], [7.568, 1.691, 21.869], [0.766, 0.466, 17.861], [4.086, 0.603, 18.139], [0.588, 4.449, 19.583], [5.819, 1.366, 23.686], [2.317, 9.428, 23.612], [0.572, 8.451, 17.906], [9.394, 8.281, 19.976], [4.061, 9.462, 21.659], [3.445, 5.069, 15.507], [7.39, 0.441, 17.786], [10.256, 7.156, 14.253], [3.579, 5.796, 17.706], [4.919, 4.85, 13.502], [8.369, 4.966, 16.09], [0.356, 2.304, 13.695], [7.736, 0.556, 13.698], [5.476, 5.626, 15.994], [0.642, 5.902, 18.138], [4.015, 7.033, 14.363], [5.829, 2.285, 13.085], [7.509, 9.995, 15.593], [9.44, 3.54, 15.723], [5.73, 7.098, 17.702], [8.062, 7.865, 10.421], [6.2, 7.477, 11.965], [3.051, 8.856, 13.462], [9.558, 6.269, 16.173], [5.824, 8.349, 19.904], [3.836, 8.395, 18.034], [9.355, 1.89, 17.884], [3.797, 2.826, 14.529], [4.072, 1.209, 15.376]]}, "run_times": ["melt and quench of 2 cells with the learned potential PET-MAD, 64 runs (168 atoms): 3,576 to 6,918 s each on 4 vCPUs (AMD EPYC, Intel Xeon).", "r²SCAN relaxation, 127 runs (168 atoms): 183 to 1,219 s each on 16 vCPUs (AMD EPYC, Intel Xeon).", "HSE06 single point, 4 runs (168 atoms): 518 to 1,259 s each on 16 vCPUs (AMD EPYC, Intel Xeon)."]}